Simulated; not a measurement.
{"formula": "MnCrF4", "space_group": "P2_1/c", "property": "band gap", "method": {"name": "HSE06, without phonons or spin–orbit coupling", "program": "dft", "known_error": "In our tests on 44 magnetic insulators of 3d metals, HSE06 missed the measured gap, mostly an edge of absorption, by 0.7 eV on average, and was usually too wide."}, "notes": ["Excitations within a partly filled d shell can absorb light far below this gap.", "Coordinates of k are in the reciprocal axes of the conventional cell.", "The remaining notes are on the crystal's structure and ground state.", "r²SCAN+U can choose the wrong magnetic order, or give one to a crystal that really has none."], "caution": "The crystal's structure or ground state is in some doubt; see the notes after the results.", "structure": {"cell": {"a": 5.697, "b": 4.83, "c": 6.037, "beta": 109.39}, "sites": [["Mn", "2a", 0, 0, 0], ["Cr", "2d", 0.5, 0, 0.5], ["F", "4e", 0.1633, 0.186, 0.3437], ["F", "4e", 0.3364, 0.7068, 0.6189]], "relaxed_in": "r²SCAN+U (U = 1.7 eV on Mn and 1 eV on Cr)", "starting_structure": "a calculated one from the Alexandria database"}, "values": {"band_gap_eV": 3.6, "gap_type": "indirect", "valence_top_at": "zone-boundary point k = (0.5, 0, −0.5)", "conduction_bottom_at": "Γ", "least_direct_gap_eV": 3.66, "least_direct_gap_at": "Γ", "sizes_of_the_largest_moments_within_atomic_spheres_μB": {"Mn": 4.23, "Cr": 3.1}}, "ground_state": {"method": "r²SCAN+U", "program": "dft", "energy_above_hull_meV_per_atom": 15, "band_gap_eV": 2.17, "magnetic_order": "antiferromagnetic"}, "notes_on_the_results": {"notes": ["The remaining notes are on the crystal's structure and ground state.", "The lowest calculated mixture of competing phases rests on the fitted energy of Cr, with which that metal's compounds are usually off by 0.1 eV for each of its atoms, and seldom by over 0.3. Alloys and other metal-rich compounds of Cr are left out in r²SCAN+U, and one of them might lower the mixture."]}, "run_times": {"this_property": ["HSE06 single point with band energies (12 atoms, 48 k-points, bands at 6 k-points, spin-polarised): 37 s on 16 vCPUs (AMD EPYC)."]}}